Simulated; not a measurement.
{"formula": "ScFeZn", "space_group": "Imma", "property": "electric field gradients and quadrupole couplings", "method": {"name": "r²SCAN", "program": "dft", "known_error": "In our tests on 74 crystals, none a known magnet or with a U, 83 quadrupole couplings lay typically 10% from the measured ones, but small ones can be far off, and in four salts with nearly degenerate d orbitals Fe's Mössbauer splittings were mostly 1.6 to 3 times too large."}, "notes": ["The gradients are for atoms at rest. Vzz is the tensor's principal value of largest size. A coupling is the size of eQVzz/h, for the isotope's tabulated quadrupole moment Q (Stone, IAEA, INDC(NDS)-0833, 2021).", "The remaining notes are on the crystal's structure and ground state.", "r²SCAN puts the magnetic metals Cr, Fe and Co too low in energy beside many of their compounds, so one that has been made can seem unstable, most of all where that element is among its competing phases.", "r²SCAN can give a metal moments that are too large, or that the real one lacks, and can choose the wrong order."], "caution": "Some of these results are doubtful; see the notes after them.", "values": {"sites": {"Sc": {"Vzz_1e21_V_per_m2": -1.9, "asymmetry": 0.33, "Vzz_axis": "along b", "isotope": "45Sc", "quadrupole_coupling_size_MHz": 10.1, "highest_NQR_line_MHz": 2.14}, "Fe": {"Vzz_1e21_V_per_m2": -5.21, "asymmetry": 0.23}, "Zn": {"Vzz_1e21_V_per_m2": -4.74, "asymmetry": 0.47, "isotope": "67Zn", "quadrupole_coupling_size_MHz": 14.0, "highest_NQR_line_MHz": 4.03}}}, "structure": {"cell": {"a": 5.053, "b": 5.14, "c": 7.247}, "sites": [["Sc", "4e", 0, 0.25, 0.6171], ["Fe", "4c", 0.25, 0.25, 0.25], ["Zn", "4a", 0, 0, 0]], "relaxed_in": "r²SCAN", "starting_structure": "a calculated one from the Alexandria database"}, "ground_state": {"method": "r²SCAN", "program": "dft", "energy_above_hull_meV_per_atom": 91, "magnetic_order": "antiferromagnetic"}, "notes_on_the_results": {"notes": ["At Fe and Zn, a coarser mesh of k-points may change the gradient by up to a quarter, or by 0.04 × 10²¹ V/m² where it is small.", "The gradients are those of the magnetic state, whose order, uneven filling of the orbitals or slight distortion can give a site a gradient or an asymmetry that the structure's symmetry forbids. Where it makes a site's atoms differ, the largest is given. Vzz runs from −1.90 to −1.55 at Sc and from −4.74 to +4.40 at Zn. An NQR line leaves out the hyperfine field of that order, which would split it.", "The remaining notes are on the crystal's structure and ground state.", "In its magnetic order, a distortion shifts atoms by up to 0.02 Å, which is averaged out in the structure that is given."]}, "run_times": {"this_property": ["r²SCAN single point with electric field gradients, 2 runs (24 atoms, spin-polarised): 80 s (240 k-points) and 4.0 min (486 k-points) on 16 vCPUs (Intel Xeon)."]}}